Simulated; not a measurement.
{"formula": "CuIn3Sb2Te2", "space_group": "P-4m2", "property": "Seebeck coefficient against doping and temperature", "of": {"carriers": "holes"}, "method": {"name": "Boltzmann equation at a constant relaxation time, on r²SCAN's bands with spin–orbit coupling and without rVV10", "program": "The DFT code and BoltzTraP2 26.3.1", "known_error": "In our tests on six undoped semimetals at 300 K, it had the wrong sign in four, and missed the measured coefficients by 9 to 177 μV/K. In later tests with the DFT code on ScAs and WSi₂, whose bands overlap by over 1 eV, it had the right signs, and missed their small coefficients by up to 7 μV/K. In our tests on 18 doped crystals with gaps under 1 eV in r²SCAN, it missed 76 measured coefficients by 24 μV/K in the median, and nine in ten by under 100. Our checks add no k-points between the lines that a note describes, so a value can occasionally be off by several times what they show, above all where many bands cross near an edge, as in a supercell."}, "notes": ["The undoped values hang on the gap, and the coefficient above all on the assumption that electrons and holes have the same relaxation time.", "Each mass is that of one parabolic band with as many holes and the same conductivity or Seebeck coefficient. Those are of the holes alone, and count the undoped crystal's own among them.", "The values without an axis are for grains of all orientations side by side.", "While one sign of carrier conducts, the coefficient depends on how the relaxation time changes with energy, and not on its length. The second set of values has scattering in proportion to the density of states, which in doped crystals missed measurements by more, nearly always falling short, and sometimes had the wrong sign.", "The highest power factor is sought among the dopings of 10¹⁷ to 10²¹ per cm³ that give the coefficient the carriers' own sign, and leave the Fermi level within 0.5 eV of the gap.", "Doping only moves the Fermi level in the static crystal's bands, which is crude at 10²¹ per cm³. Phonon drag and polarons are left out, and whether the crystal can be so doped or so heated isn't calculated.", "The remaining notes are on the crystal's structure and ground state.", "r²SCAN+rVV10 puts Cu's and Ag's filled d levels too high, so such a compound's gap is typically 0.6 to 1.1 eV too narrow, and can close.", "With spin–orbit coupling a gap in r²SCAN+rVV10 is usually too narrow, so it needn't be nearer the real one than the gap without."], "caution": "Some of these results are doubtful; see the notes after them.", "values": {"net_doping_per_cm3": [1e+18, 1e+19, 1e+20, 1e+21], "seebeck_coefficient_microvolt_per_K": {"300 K": [9, 207, 88, 21], "600 K": [-60, 128, 155, 51], "900 K": [-101, -17, 185, 80]}, "seebeck_coefficient_with_scattering_by_density_of_states_microvolt_per_K": {"300 K": [-58, -162, 15, 7], "600 K": [-17, -67, -126, 1], "900 K": [-10, -30, -119, -22]}, "seebeck_coefficient_by_axis_microvolt_per_K": {"a": {"300 K": [null, 208, 89, 29], "600 K": [-62, 126, 159, 61], "900 K": [-103, -17, 193, 91]}, "c": {"300 K": [null, 207, 88, -6], "600 K": [-56, 131, 148, 20], "900 K": [-96, -16, 168, 45]}}, "conductivity_over_relaxation_time_1e18_per_ohm_m_s": {"300 K": [0.27, 0.64, 5.4, 28], "600 K": [0.91, 0.91, 4.9, 28], "900 K": [2.1, 1.8, 4.4, 26]}, "conductivity_over_relaxation_time_by_axis_1e18_per_ohm_m_s": {"a": {"300 K": [null, 0.62, 5.3, 32], "600 K": [0.92, 0.9, 4.8, 31], "900 K": [2.1, 1.8, 4.5, 30]}, "c": {"300 K": [null, 0.67, 5.6, 21], "600 K": [0.91, 0.92, 5.0, 20], "900 K": [2.0, 1.8, 4.3, 19]}}, "undoped_seebeck_coefficient_microvolt_per_K": {"300 K": -65, "600 K": -81, "900 K": -109}, "undoped_seebeck_coefficient_with_scattering_by_density_of_states_microvolt_per_K": {"300 K": -24, "600 K": -11, "900 K": -8}, "undoped_seebeck_coefficient_by_axis_microvolt_per_K": {"a": {"300 K": null, "600 K": -83, "900 K": -111}, "c": {"300 K": null, "600 K": -78, "900 K": -104}}, "undoped_conductivity_over_relaxation_time_1e18_per_ohm_m_s": {"300 K": 0.35, "600 K": 0.98, "900 K": 2.1}, "undoped_conductivity_over_relaxation_time_by_axis_1e18_per_ohm_m_s": {"a": {"300 K": 0.35, "600 K": 0.99, "900 K": 2.2}, "c": {"300 K": null, "600 K": 0.98, "900 K": 2.1}}, "undoped_carriers_of_each_sign_per_cm3": {"300 K": 4.1e+17, "600 K": 2.3e+18, "900 K": 8.1e+18}, "fermi_level_below_the_valence_band_top_eV": {"300 K": [-0.06, 0.0, 0.11, 0.37], "600 K": [-0.13, -0.06, 0.08, 0.36], "900 K": [-0.17, -0.13, 0.04, 0.34]}, "conductivity_mass_in_electron_masses": {"300 K": [0.47, 0.47, 0.52, 0.99], "600 K": [0.53, 0.53, 0.58, 1.0], "900 K": [0.62, 0.63, 0.67, 1.1]}, "seebeck_mass_in_electron_masses": {"300 K": [0.62, 0.63, 0.67, 0.68], "600 K": [0.68, 0.68, 0.72, 0.85], "900 K": [0.74, 0.74, 0.77, 0.93]}, "highest_power_factor_over_relaxation_time_1e10_W_per_m_K2_s": {"300 K": 4.4, "600 K": 12, "900 K": 20}, "doping_at_that_power_factor_per_cm3": {"300 K": 5e+19, "600 K": 2e+20, "900 K": 3e+20}, "seebeck_coefficient_at_that_power_factor_microvolt_per_K": {"300 K": 125, "600 K": 127, "900 K": 133}, "gap_of_these_bands_eV": 0.01}, "structure": {"cell": {"a": 4.518, "c": 12.637}, "sites": [["Cu", "1a", 0, 0, 0], ["In", "1d", 0, 0, 0.5], ["In", "2f", 0.5, 0.5, 0.2373], ["Sb", "2g", 0, 0.5, 0.3683], ["Te", "2g", 0, 0.5, 0.8983]], "relaxed_in": "r²SCAN+rVV10", "starting_structure": "a calculated one, made by putting other elements into a structure from the Materials Project or the Crystallography Open Database and relaxing it with the learned potential PET-OMat"}, "ground_state": {"method": "r²SCAN+rVV10", "program": "dft", "energy_above_hull_meV_per_atom": 13, "magnetic_order": "none"}, "notes_on_the_results": {"notes": ["The undoped crystal's own electrons and holes change the coefficient by 10 μV/K or more up to 10¹⁹ per cm³ at 300 K, up to 10¹⁹ at 600 K and up to 10²⁰ at 900 K, and the second set's often at heavier doping and lower temperature too. Those values, of which some even have their sign reversed, hang on the gap, and on giving electrons and holes the same relaxation time. r²SCAN usually makes a gap too narrow.", "The bands have next to no gap or overlap, against a gap of 0.15 eV without spin–orbit coupling. A narrow gap or an overlap can change much with the method, and these results with it.", "The sums count the calculated bands' states within 1.2 eV of the band edges, with BoltzTraP2's limit on the Fermi function's argument (fd._FD_XMAX) set to 60. For the second set, our script finds the mean squared velocity at each energy in bins of 0.005 meV, on up to eight randomly shifted k-meshes.", "BoltzTraP2 interpolated the bands from 526 k-points that symmetry leaves distinct, and misses further points near the edges by about 3 meV. The crystal's lattice planes lie up to 12.6 Å apart, so each k-point near a band edge was put on a line of 16 across the zone, at right angles to those planes. As a check, the sums were repeated with lines of half as many, and with a Fourier series that is smoother from one line to the next, and on a coarser mesh of the interpolated bands, each time with other random shifts. That changes the given tables of Seebeck coefficients and conductivities by 4% or less, with a coefficient's size taken as at least 86 μV/K and at most 500. Any that it changes by over 5%, or doesn't give, is null, as is an axis's coefficient wherever its conductivity is. So is any mass or power factor that rests on one, or itself changes by over 10%, or whose best doping isn't settled."]}, "run_times": {"this_property": ["r²SCAN single point, 2 runs (8 atoms): 8 s (32 k-points) and 13 s (144 k-points) on 4 vCPUs (Intel Xeon 6975P-C).", "r²SCAN single point with band energies, 3 runs (8 atoms, 100 k-points): from 8 s (bands at 3 k-points) to 38 s (bands at 69 k-points) on 4 vCPUs (Intel Xeon), summing to 55 s.", "r²SCAN+SOC single point with band energies, 6 runs (8 atoms, 100 k-points): from 24 s (bands at 29 k-points) to 2.8 min (bands at 189 k-points) on 16 vCPUs, summing to 7.7 min.", "BoltzTraP2, band interpolation and Boltzmann transport, 4 runs (8 atoms, 12 bands): from 26 s to 45 s (both of those: 526 irreducible k-points) on 4 vCPUs (AMD EPYC), summing to 2.2 min.", "Together these used 2.3 vCPU-hours."]}}